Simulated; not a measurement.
{"title": "PH₃(g) → PH₂* + H*, at the two atoms of one dimer (bare Ge and bare B) on Ge(001)-2×1", "sort": "dissociative adsorption", "process": "epitaxy on Ge from the vapour, or its doping, pretreatment or contamination", "equation": "PH₃(g) → PH₂* + H*", "surface": "Ge(001)-2×1: rows of dimers, eight to a cell. It is clean. The site is the two atoms of one dimer (Ge and B), which are bare. In the equation, * marks a group on the surface.", "molecules": ["phosphine"], "series": [{"series": "dissociative adsorption, as the site's atoms change (reaction: PH₃(g) → PH₂* + H*; crystal: Ge; face: (001)-2×1; cover of the other sites: none; site: the two atoms of one dimer)", "what_changes": "the site's atoms", "here": "at the two atoms of one dimer (bare Ge and bare B)"}, {"series": "dissociative adsorption, as the reaction changes (crystal: Ge; face: (001)-2×1; cover of the other sites: none; at the two atoms of one dimer (bare Ge and bare B))", "what_changes": "the reaction", "here": "PH₃(g) → PH₂* + H*"}], "method": {"slab": "The slab has 7 atomic layers, and was built at the bulk's r²SCAN+rVV10 lattice constants. Its lowest two layers are held, as is the underside's ending of H. The top's reconstruction and cover were chosen, and weren't tested against others. For this record DFT relaxed all but the 64 held atoms of the slab's 144 (BGe₁₁₁H₃₂), in a periodic cell of 16.00 by 16.00 Å at 90° (2.56 nm²) that is 25 Å high.", "dft": "Plane-wave PAW DFT in our DFT code, with a cutoff of 510 eV (around which the plane waves fade out), the single k-point (0.25, 0.25), Gaussian smearing of 0.02 eV and a dipole correction. Each gas is one molecule in a box, at the same cutoff. Structures were converged on r²SCAN+rVV10's own forces, to 0.03 eV/Å unless a doubt says otherwise, by our optimiser, in which a learned potential only chooses the next point. Each energy is then a single point with a search for lower electronic states, magnetic ones included. The values in HSE06-D3(BJ), rev-vdW-DF2 and RPBE are such single points on r²SCAN+rVV10's structures, and not those methods' own minima or saddles. RPBE has no dispersion term, so can put a state that dispersion binds, as it does a large adsorbed molecule, far too high.", "search": "Paths were searched with the potential PET-MAD (PET-MAD-S 1.6, learned from r²SCAN without spin), with D3(BJ) added. From 2 choices of reacting atoms it relaxed 314 poses with the bonds half made, tried to climb from 38 of them to saddles, and drove the bonds from 30 other starts, and found 41 paths, repeats included. The choices were of these sorts: PH₂ goes to the Ge atom and H to the B atom; PH₂ goes to the B atom and H to the Ge atom. Some of those tries were on this slab with its other bare atoms of group IV capped by H, since the potential can let them catch the fragments. A saddle from there was only a first guess on the bare slab. 2 of the lowest paths were then tried in DFT. The record gives one that runs downhill from the gas if there is one, and otherwise the lowest, preferring those without side reactions. Each saddle has a negative curvature in DFT, and was followed down on both sides. A lower path, or another reaction altogether, may exist. Any barrier between the gas and the path's start wasn't searched for in DFT.", "zero_point_terms": "They are harmonic, from the vibrations of 10 atoms at and around the reacting bonds, with all the others held. Each is for r²SCAN+rVV10's own states, and needn't suit a method whose value is between others.", "warnings": "The optimiser's points go through the program's interface for dynamics, which can warn of a trajectory's energy whenever the search jumps to an unrelated structure. A real change of electronic state at a given structure shows against its single point, and is then listed as a doubt."}, "known_errors": ["This sort of step missed our check against measurements. Against 3 measured activation energies of hydrides' and HCl's sticking on Si(001) and Ge(001), with zero-point terms added and the lowest of our mechanisms for each, r²SCAN+rVV10 was off by 0.33 eV on average (98% of their mean size), and too low in each. On the same structures the error was 0.26 eV (77%) in HSE06-D3(BJ), 0.21 eV (62%) in rev-vdW-DF2, 0.19 eV (57%) in RPBE. An apparent activation energy of sticking is only a rough measure of the saddle's energy from the gas.", "In 94 random steps of this kind, a second search with two to four times the tries found a path more than 0.1 eV lower, or one with no barrier, in 6, where barriers averaged 1.0 eV. Six slower ones hadn't ended, and neither search can find a mechanism that wasn't among its routes.", "On our structures, mostly of non-metals, VASP's single points repeated 133 of r²SCAN+rVV10's barriers to 0.008 eV on average (1% of their mean size), and 159 reaction energies to 0.012 eV (1%). A finer k-mesh moved such values by under 0.01 eV on average (under 1%), and by 0.17 eV at most.", "Energies are electronic ones, extrapolated to no smearing, with no zero-point, thermal or entropy terms and no spin–orbit coupling. They hold for this slab and coverage, and the slab's size wasn't varied for this case."], "reacting_bonds": {"site_and_mechanism": "PH₂ goes to the B atom and H to the Ge atom", "bonds_to_form": ["P145–B12", "H146–Ge11"], "bonds_to_break": ["P145–H146"]}, "outcome": "One saddle was found on the path.", "values": [{"quantity": "barrier", "definition": "The energy of the saddle less that of the path's start.", "eV": {"r²SCAN+rVV10": 0.93, "HSE06-D3(BJ)": 1.01, "rev-vdW-DF2": 0.84, "RPBE": 0.85}, "agreement": "The slab's 3 methods with dispersion span 0.17 eV, or 18% of r²SCAN+rVV10's value.", "zero_point_term_to_add_eV": {"r²SCAN+rVV10": -0.15}}, {"quantity": "saddle's energy from the gas", "definition": "The energy of the saddle less that of the reactants apart. It's negative where the saddle lies below the gas's level.", "eV": {"r²SCAN+rVV10": -0.46, "HSE06-D3(BJ)": -0.57, "rev-vdW-DF2": -0.36, "RPBE": 0.07}, "agreement": "The slab's 3 methods with dispersion agree on the sign, and span 0.21 eV, or 46% of r²SCAN+rVV10's value. RPBE, without dispersion, has the opposite sign to r²SCAN+rVV10.", "zero_point_term_to_add_eV": {"r²SCAN+rVV10": -0.02}}, {"quantity": "reverse barrier", "definition": "The energy of the saddle less that of the path's end.", "eV": {"r²SCAN+rVV10": 1.06, "HSE06-D3(BJ)": 1.1, "rev-vdW-DF2": 0.93, "RPBE": 0.94}, "agreement": "The slab's 3 methods with dispersion span 0.17 eV, or 16% of r²SCAN+rVV10's value.", "zero_point_term_to_add_eV": {"r²SCAN+rVV10": -0.07}}, {"quantity": "adsorption energy", "definition": "The energy of the path's start less that of the reactants apart. It's negative where the gas binds. In that state B12–P145 formed already, though none of the step's bonds has parted. Only places near the reacting sites were searched.", "eV": {"r²SCAN+rVV10": -1.39, "HSE06-D3(BJ)": -1.57, "rev-vdW-DF2": -1.19, "RPBE": -0.77}, "agreement": "The slab's 3 methods with dispersion agree on the sign, and span 0.38 eV, or 27% of r²SCAN+rVV10's value. RPBE, without dispersion, has the same sign as r²SCAN+rVV10.", "zero_point_term_to_add_eV": {"r²SCAN+rVV10": 0.13}}, {"quantity": "reaction energy", "definition": "The energy of the path's end less that of the reactants apart. It's negative where the step releases energy. The product is the minimum in which this path ends, and may not be the lowest.", "eV": {"r²SCAN+rVV10": -1.52, "HSE06-D3(BJ)": -1.66, "rev-vdW-DF2": -1.29, "RPBE": -0.87}, "agreement": "The slab's 3 methods with dispersion agree on the sign, and span 0.37 eV, or 24% of r²SCAN+rVV10's value. RPBE, without dispersion, has the same sign as r²SCAN+rVV10.", "zero_point_term_to_add_eV": {"r²SCAN+rVV10": 0.05}}, {"quantity": "reaction energy to the lowest product found", "definition": "The same equation's energy, to the lowest product of a separate search over sites and conformers, which a learned potential proposed and DFT relaxed. No path to that product was calculated. This case's series take this value. Its route or site, before it relaxed: PH₂ goes to the Ge atom and H to the B atom. In it Ge11 is bonded to B12, P145, Ge23 and Ge27; B12 is bonded to H146, Ge24, Ge28 and Ge11; P145 is bonded to H148, H147 and Ge11; H146 is bonded to B12.", "eV": {"r²SCAN+rVV10": -1.79, "HSE06-D3(BJ)": -1.92, "rev-vdW-DF2": -1.54, "RPBE": -1.19}, "agreement": "The slab's 3 methods with dispersion agree on the sign, and span 0.38 eV, or 21% of r²SCAN+rVV10's value. RPBE, without dispersion, has the same sign as r²SCAN+rVV10."}], "rate_constants": {"about": "log₁₀ of rates in s⁻¹ over one saddle at one site, by harmonic transition-state theory. Each takes its method's energies, and r²SCAN+rVV10's quantum vibrations of the atoms that the zero-point terms cover, with those under 50 cm⁻¹ raised to that. The spread is that of the methods with dispersion. It isn't the whole error, since tunnelling, other paths, anharmonic motion and the other atoms' entropy are left out. None is given where a barrier is too low for the theory, or from a molecule that the method binds by under 3kT. They haven't been checked against measurements, and aren't rates of growth or etching.", "tables": [{"of": "From the gas over the saddle. It's for a free site and an ideal gas at 1 Torr, and holds while adsorbed molecules mostly desorb again. None is given where they would mostly fill the site.", "rates": [{"celsius": 400, "log10_per_second": {"r²SCAN+rVV10": null, "HSE06-D3(BJ)": null, "rev-vdW-DF2": 4.6, "RPBE": 1.4}}, {"celsius": 500, "log10_per_second": {"r²SCAN+rVV10": null, "HSE06-D3(BJ)": null, "rev-vdW-DF2": 4.3, "RPBE": 1.5}}]}, {"of": "From the path's start over the saddle. The molecule can desorb instead, so this doesn't rank gases by how readily they react.", "rates": [{"celsius": 300, "log10_per_second": {"r²SCAN+rVV10": 5.8, "HSE06-D3(BJ)": 5.2, "rev-vdW-DF2": 6.7, "RPBE": 6.6}, "spread_in_decades": 1.5}, {"celsius": 400, "log10_per_second": {"r²SCAN+rVV10": 6.9, "HSE06-D3(BJ)": 6.3, "rev-vdW-DF2": 7.6, "RPBE": 7.5}, "spread_in_decades": 1.3}, {"celsius": 500, "log10_per_second": {"r²SCAN+rVV10": 7.7, "HSE06-D3(BJ)": 7.2, "rev-vdW-DF2": 8.3, "RPBE": 8.3}, "spread_in_decades": 1.1}]}, {"of": "Backwards from the path's end over the saddle.", "rates": [{"celsius": 300, "log10_per_second": {"r²SCAN+rVV10": 4.0, "HSE06-D3(BJ)": 3.7, "rev-vdW-DF2": 5.1, "RPBE": 5.1}, "spread_in_decades": 1.4}, {"celsius": 400, "log10_per_second": {"r²SCAN+rVV10": 5.3, "HSE06-D3(BJ)": 5.1, "rev-vdW-DF2": 6.3, "RPBE": 6.2}, "spread_in_decades": 1.2}, {"celsius": 500, "log10_per_second": {"r²SCAN+rVV10": 6.3, "HSE06-D3(BJ)": 6.1, "rev-vdW-DF2": 7.2, "RPBE": 7.1}, "spread_in_decades": 1.1}]}]}, "states": {"about": "All of these are r²SCAN+rVV10's, unless a key names another method. An atom's number is its place in the cell, and a bonded neighbour is any atom within about 1.3 times the sum of the covalent radii, which at a saddle can be a mere contact. Energies count from the surface before the step, with any arriving gas far away. An imaginary wavenumber is from DFT's curvature along a direction that the optimiser's model gave, so its size is a lower limit. Stiff vibrations are the harmonic ones above 1300 cm⁻¹, of the atoms around the reacting bonds alone. Bader's charges are left out where their basins were doubtful, and on a slab with covalent bonds between like atoms, where their signs can mislead. Löwdin's are on another scale, and are too positive by the electrons that their orbitals miss, as their mean shows. Atoms' moments are Hirshfeld's. A slab's gap and edges are those of the whole thin slab at its k-points, surface states and underside included, so they aren't the material's own. Those points omit Γ, so they can overstate even the slab's gap, and serve only to compare states. Where a molecule has no bound empty level, its LUMO is a state of its box. The dipole is the whole cell's, and is positive where its positive end is on top.", "in_order": [{"state": "the surface before the step", "is": "a minimum", "bonded_neighbours_Å": {"Ge11": "B12 2.05, Ge23 2.45, Ge27 2.45", "B12": "Ge11 2.05, Ge28 2.06, Ge24 2.06"}, "loewdin_charges_e": {"Ge11": 0.2, "B12": -0.42, "mean of all atoms": 0.03}, "moments_muB": {"cell": 1.0, "Ge11": 0.34, "B12": 0.18}, "gap_eV": {"r²SCAN+rVV10": 0.49, "HSE06-D3(BJ)": 0.75}, "band_edges_from_the_vacuum_eV": {"r²SCAN+rVV10": {"highest_filled": -4.86, "lowest_empty": -4.37}, "HSE06-D3(BJ)": {"highest_filled": -4.89, "lowest_empty": -4.14}}, "dipole_e_Å": -0.07}, {"state": "the arriving gas", "is": "a molecule of PH₃", "lengths_Å": {"P145–H146": 1.42}, "stiff_vibrations_per_cm": [2395, 2403, 2405], "bonded_neighbours_Å": {"P145": "H146 1.42, H147 1.42, H148 1.42", "H146": "P145 1.42"}, "loewdin_charges_e": {"P145": 0.06, "H146": 0.04, "mean of all atoms": 0.05}, "homo_lumo_gap_eV": {"r²SCAN+rVV10": 6.77, "HSE06-D3(BJ)": 6.92}}, {"state": "the path's start", "is": "a minimum", "energy_eV": -1.39, "lengths_Å": {"P145–B12": 1.88, "H146–Ge11": 3.59, "P145–H146": 1.41}, "stiff_vibrations_per_cm": [2407, 2427, 2435], "bonded_neighbours_Å": {"Ge11": "B12 2.18, Ge23 2.47, Ge27 2.47", "B12": "P145 1.88, Ge28 2.13, Ge24 2.13, Ge11 2.18", "P145": "H147 1.41, H146 1.41, H148 1.41, B12 1.88", "H146": "P145 1.41"}, "loewdin_charges_e": {"Ge11": 0.08, "B12": -0.65, "P145": 0.7, "H146": 0.05, "mean of all atoms": 0.03}, "moments_muB": {"cell": 1.0, "Ge11": 0.52}, "gap_eV": {"r²SCAN+rVV10": 0.44, "HSE06-D3(BJ)": 0.75}, "dipole_e_Å": 0.34}, {"state": "the saddle", "is": "a saddle", "energy_eV": -0.46, "lengths_Å": {"P145–B12": 1.91, "H146–Ge11": 1.86, "P145–H146": 1.7}, "angles_deg": {"H146–P145–B12": 90, "P145–H146–Ge11": 105}, "imaginary_wavenumber_per_cm": 873, "stiff_vibrations_per_cm": [2231, 2429], "bonded_neighbours_Å": {"Ge11": "H146 1.86, B12 2.19, Ge27 2.47, Ge23 2.47, P145 2.82", "B12": "P145 1.91, Ge28 2.10, Ge24 2.11, Ge11 2.19", "P145": "H147 1.41, H148 1.44, H146 1.70, B12 1.91, Ge11 2.82", "H146": "P145 1.70, Ge11 1.86"}, "loewdin_charges_e": {"Ge11": 0.17, "B12": -0.64, "P145": 0.48, "H146": 0.01, "mean of all atoms": 0.03}, "moments_muB": {"cell": 1.0, "P145": 0.3, "Ge11": 0.18}, "gap_eV": {"r²SCAN+rVV10": 0.49, "HSE06-D3(BJ)": 0.8}, "dipole_e_Å": 0.13}, {"state": "the path's end", "is": "a minimum", "energy_eV": -1.52, "lengths_Å": {"P145–B12": 1.96, "H146–Ge11": 1.54, "P145–H146": 3.36}, "stiff_vibrations_per_cm": [2036, 2333, 2347], "bonded_neighbours_Å": {"Ge11": "H146 1.54, B12 2.16, Ge23 2.47, Ge27 2.47", "B12": "P145 1.96, Ge28 2.12, Ge24 2.12, Ge11 2.16", "P145": "H147 1.42, H148 1.43, B12 1.96", "H146": "Ge11 1.54"}, "loewdin_charges_e": {"Ge11": 0.22, "B12": -0.57, "P145": 0.14, "H146": -0.03, "mean of all atoms": 0.03}, "moments_muB": {"cell": 1.0, "Ge15": 0.46}, "gap_eV": {"r²SCAN+rVV10": 0.55, "HSE06-D3(BJ)": 0.84}, "dipole_e_Å": -0.21}]}, "structures": {"about": "Positions in Å of the reacting groups and the atoms that hold them, with the vacuum along +z. The slab is periodic in its plane, so two bonded atoms may be printed a cell apart. The minima and saddles are r²SCAN+rVV10's.", "the path's start": "Ge11 9.00 8.00 15.16; B12 11.18 8.00 14.99; Ge23 8.14 5.93 14.13; Ge24 11.85 6.21 14.07; Ge27 8.13 10.07 14.13; Ge28 11.85 9.80 14.07; P145 11.80 8.00 16.77; H146 11.42 6.91 17.57; H147 11.41 9.09 17.57; H148 13.20 8.01 16.96", "the saddle": "Ge11 8.99 8.00 15.04; B12 11.18 8.00 15.00; Ge23 8.13 5.88 14.10; Ge24 11.87 6.22 14.11; Ge27 8.11 10.12 14.12; Ge28 11.89 9.77 14.11; P145 11.10 7.95 16.91; H146 9.42 7.71 16.82; H147 10.96 9.25 17.43; H148 12.27 7.54 17.65", "the path's end": "Ge11 9.07 7.95 15.27; B12 11.23 7.95 15.17; Ge23 8.16 5.95 14.14; Ge24 11.84 6.23 14.09; Ge27 8.11 9.90 14.09; Ge28 11.89 9.67 14.13; P145 11.93 7.76 16.99; H146 8.58 8.00 16.73; H147 11.76 9.09 17.47; H148 13.32 7.93 16.73"}, "run_times": ["relaxations with the learned potential PET-MAD and D3(BJ) (144 atoms): 30 s on 8 vCPUs (Intel Xeon).", "a run of our DFT code that needed more memory, 14 runs (144 to 148 atoms): 340 to 1,323 s each on 16 vCPUs (AMD EPYC, Intel Xeon).", "r²SCAN+rVV10 relaxation in our DFT code, with the learned potential PET-MAD choosing the steps, 9 runs (144 to 148 atoms): 231 to 2,211 s each on 32 vCPUs (AMD EPYC, Intel Xeon).", "r²SCAN+rVV10 single point in our DFT code, with a search for lower electronic states, 12 runs (144 to 148 atoms): 245 to 1,728 s each on 16 vCPUs (AMD EPYC, AMD EPYC 9755, Intel Xeon, Intel Xeon 6975P-C).", "search for the step's paths with the learned potential PET-MAD and D3(BJ), 3 runs (148 to 162 atoms): 1,859 to 5,430 s each on 16 vCPUs (AMD EPYC, Intel Xeon).", "r²SCAN+rVV10 relaxation of a molecule in our DFT code, with the learned potential PET-MAD choosing the steps, 2 runs (4 atoms): 12 to 22 s each on 8 vCPUs (AMD EPYC).", "r²SCAN+rVV10 single point of a molecule in our DFT code, with a search for lower electronic states (4 atoms): 16 s on 8 vCPUs (AMD EPYC).", "r²SCAN+rVV10 search for saddles and their ends in our DFT code, with the learned potential PET-MAD choosing the steps (148 atoms): 9,684 s on 32 vCPUs (Intel Xeon).", "rev-vdW-DF2 single point of a molecule in our DFT code, with a search for lower electronic states (4 atoms): 9 s on 8 vCPUs (AMD EPYC).", "RPBE single point of a molecule in our DFT code, with a search for lower electronic states (4 atoms): 6 s on 8 vCPUs (AMD EPYC).", "HSE06-D3(BJ) single point of a molecule in our DFT code, with a search for lower electronic states (4 atoms): 10 s on 8 vCPUs (AMD EPYC).", "rev-vdW-DF2 single point in our DFT code, with a search for lower electronic states, 2 runs (144 to 148 atoms): 283 to 371 s each on 16 vCPUs (AMD EPYC, Intel Xeon).", "RPBE single point in our DFT code, with a search for lower electronic states, 2 runs (144 to 148 atoms): 298 to 477 s each on 16 vCPUs (AMD EPYC, Intel Xeon).", "HSE06-D3(BJ) single point in our DFT code, with a search for lower electronic states, 2 runs (144 to 148 atoms): 42 to 50 s each on one H100.", "rev-vdW-DF2 single points on 3 structures in our DFT code, with a search for lower electronic states (148 atoms): 1,829 s on 16 vCPUs (Intel Xeon).", "RPBE single points on 3 structures in our DFT code, with a search for lower electronic states (148 atoms): 1,037 s on 16 vCPUs (Intel Xeon).", "HSE06-D3(BJ) single points on 3 structures in our DFT code, with a search for lower electronic states (148 atoms): 133 s on one H100.", "r²SCAN+rVV10 force constants by finite differences in our DFT code, 4 runs (144 to 148 atoms): 1,511 to 2,545 s each on 32 vCPUs (AMD EPYC, Intel Xeon).", "r²SCAN+rVV10 force constants by finite differences in our DFT code (4 atoms): 36 s on 8 vCPUs (AMD EPYC).", "search for the lowest product with the learned potential PET-MAD and D3(BJ) (148 atoms): 236 s on 16 vCPUs (Intel Xeon)."]}